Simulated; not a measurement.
{"formula": "Mn(H2PO2)2", "space_group": "R-3", "property": "lattice thermal conductivity", "of": {"temperature_K": 600}, "method": {"name": "the phonons' Boltzmann equation with three-phonon, four-phonon and isotope scattering but none by spins, and wave-like tunnelling between branches, on forces from r²SCAN", "program": "The DFT code, phono3py 4.13 and FourPhonon 1.3, with our own scripts for the force constants", "known_error": "In our tests near 300 K, some in PBEsol, crystals that were too anharmonic for this method or had imaginary modes came out at 0.3 to 4 times the measured value."}, "notes": ["The crystal is taken as perfectly ordered, and any mixing of its elements on one kind of site, as in a solid solution, would usually lower the conductivity, and greatly if their masses differ widely.", "The forces are those of the antiferromagnetic state that was calculated, at 0 K. Heat that the spins carry is left out, and so is their scattering of phonons. That scattering would lower the lattice's part, above all where the spins are disordered. In our test at 300 K, MnF₂, MnO and MnTe, and NiO and Fe₂O₃ with a U, came out at 0.7 to 1.4 times their measured conductivities, but Cr₂O₃ at 3.4 times.", "An element's sites are numbered in the order in which the structure lists them.", "Wavevectors q are in the reciprocal axes of the conventional cell. After ≡ comes the shortest equivalent one.", "The remaining notes are on the crystal's structure and ground state.", "r²SCAN can choose the wrong magnetic order, or give one to a crystal that really has none."], "caution": "Some of these results are doubtful; see the notes after them.", "structure": {"cell": {"a": 20.627, "c": 8.046}, "sites": [["Mn", "18f", 0.0273, 0.2947, 0.3104], ["H", "18f", 0.04, 0.5003, 0.3526], ["H", "18f", 0.0351, 0.2024, 0.8772], ["H", "18f", 0.0701, 0.8869, 0.613], ["H", "18f", 0.0883, 0.8483, 0.1239], ["P", "18f", 0.0228, 0.7866, 0.0605], ["P", "18f", 0.0772, 0.5498, 0.2196], ["O", "18f", 0.0147, 0.7157, 0.1393], ["O", "18f", 0.023, 0.79, 0.8737], ["O", "18f", 0.0412, 0.5982, 0.194], ["O", "18f", 0.0798, 0.5072, 0.0707]], "relaxed_in": "r²SCAN", "starting_structure": "a calculated one from the Materials Project"}, "values": {"conductivity_W_per_m_K": null}, "ground_state": {"method": "r²SCAN", "program": "dft", "energy_above_hull_meV_per_atom": 43, "magnetic_order": "antiferromagnetic"}, "notes_on_the_results": {"notes": ["The conductivity isn't settled, since at 600 K the calculated widths of its phonons are on average 76.0% of their frequencies, counting none as over 100%, and we trust this perturbation theory only up to 8%. Without four-phonon scattering, whose calculated rates are unsure once they are so high, the mean width would be 23.3%. The fitted force constants give no imaginary phonon.", "The solution itself came to 2.51 W/(m K), as a mean over directions. That and the figures below may be far off, and count as no values. In our tests, crystals that were too anharmonic mostly came out at 0.4 to 0.9 times their measured conductivities, but CuI at 4 times. The force constants were fitted to the forces in 24 randomly displaced supercells, with Born charges found by perturbation theory with PBEsol+U, on the crystal as relaxed in that, with a U of 3.9 eV on Mn.", "By direction, the solution came to 2.67 W/(m K) in the plane of a and b, and 2.18 along c.", "The heat capacity is 2.04 MJ/(m³ K). In displacements as large as classical thermal motion's, the cubic forces are 22% of the harmonic ones. The strongest bonds set that figure, which says little of a loosely held atom. Over all the modes, most of which carry little heat, the phonons' widths are on average 76.0% of their frequencies, and would be 23.3% without four-phonon scattering. Four-phonon collisions make 78% of the scattering of those that carry the heat.", "Half of the heat is carried by phonons below 273 cm⁻¹, and nine tenths below 1027, in a spectrum that reaches 2440 and whose widest gap runs from 1233 to 2386. Half is carried by free paths of over 0.03 nm, in modes that hold 3.5% of the heat capacity. Half is carried by phonons that are faster than 0.72 km/s, and half by those that live longer than 0.05 ps. These medians follow whichever modes still carry the heat, so more scattering can raise them.", "By frequency, in steps of 200 cm⁻¹ from zero, the shares of the heat are 44, 25, 20, 1, 0 and 8%, with 2% above 1200. By branch, counted from the lowest at each wavevector, the first 6 carry 8, 20, 1, 0, 0 and 0%, and the other 192 together 70%.", "These are the 8 modes with the largest shares of the heat on this mesh of 135 wavevectors, each with its number of equivalent wavevectors, its frequency, speed and lifetime, and their joint share: branch 2 at q = (0, 1/3, 1/5), ×6, 19 cm⁻¹, 2.0 km/s, 0.14 ps, 9.9%; branch 2 at q = (1/3, 0, 1/5), ×6, 21 cm⁻¹, 2.0 km/s, 0.06 ps, 4.3%; branch 1 at q = (1/3, 0, 0), ×6, 7 cm⁻¹, 1.4 km/s, 0.14 ps, 4.0%; branch 2 at q = (0, 0, 1/5), ×2, 17 cm⁻¹, 2.0 km/s, 0.04 ps, 1.7%; branch 1 at q = (0, 0, 1/5), ×2, 17 cm⁻¹, 2.0 km/s, 0.04 ps, 1.7%; branch 2 at q = (1/3, 0, 0), ×6, 11 cm⁻¹, 2.5 km/s, 0.02 ps, 1.7%; branch 97 at q = (0, 1/3, 1/5), ×6, 487 cm⁻¹, 0.85 km/s, 0.22 ps, 1.6%; branch 97 at q = (2/3, −1/3, 1/5), ×6, 485 cm⁻¹, 0.73 km/s, 0.19 ps, 1.0%. The modes nearest Γ also stand for the longer waves that the mesh misses, so their shares, and those of the lowest frequencies, depend on the mesh. The four-phonon rates are sampled at random, so the lifetime and share of a mode that is scattered mostly that way can be far off.", "It would be 2% higher without four-phonon scattering, the same with one isotope of each element, and the same by relaxation times. Tunnelling between modes gives 100% of it, or 2.5 W/(m K), which is left out of the shares of the heat above. In grains of 100 nm, whose walls scatter every phonon, it is 2.51 W/(m K), or 100% as much. That includes 2.5 W/(m K) of tunnelling, which was calculated again with the walls' scattering added to the modes' widths. Of the heat in those grains, tunnelling aside, half is carried below 273 cm⁻¹ and nine tenths below 1027, and the lowest three branches carry 29%. With tunnelling, the conductivity within such a grain is 2.67 W/(m K) along a, 2.67 along b and 2.18 along c. Tunnelling isn't calculated again for the mean values without four-phonon scattering and with one isotope of each element, but is held at 2.5 W/(m K).", "By the fitted force constants, the lowest optical mode at Γ is 40 cm⁻¹, moving the atoms mostly perpendicular to c, with 71% of its kinetic energy on P (53% on P1 and 17% on P2) and 26% on H (10% on H2 and 10% on H4); and the lowest mode of the waves that double the cell, at q = (0, 1/2, 1) ≡ (1/2, 1/2, 0), is 11 cm⁻¹, moving the atoms mostly perpendicular to c, with 34% of its kinetic energy on O, 33% on P (19% on P1 and 14% on P2) and 30% on Mn. Under 40 cm⁻¹ the fit can be off by tens of cm⁻¹, and can hide a weak instability. A mode can be low because its atoms are heavy, so these shares needn't show which atom is held most loosely.", "At 600 K its phonons are strongly damped. Heat then also shifts their frequencies, which is left out, and can change the value by a third or more. The widths and the four-phonon share may be too high, and the conductivity too low, since the crystal has stiff bonds, with phonons up to 2440 cm⁻¹, and where such bonds swing, as in a molecular ion, this method can overstate four-phonon scattering. Hydrogen's zero-point motion is large, and its effect on the force constants is left out. In our test, r²SCAN gave LiH 1.5 times its measured conductivity, and NaH 3 times a pressed pellet's.", "In its harmonic spectrum, by frozen waves, a mode at Γ or on the zone's boundary is too soft, beside the calculation's noise, to be sure of its frequency or that it's real.", "The remaining notes are on the crystal's structure and ground state.", "Without a U, the gap in r²SCAN of a compound with moments on an open d shell can be several times too narrow."]}, "run_times": {"this_property": ["Drawing of randomly displaced supercells: 38 s on 4 vCPUs (AMD EPYC).", "r²SCAN single point, 26 runs (spin-polarised): from 69 s (396 atoms, 1 k-point) to 4.2 min (660 atoms, 1 k-point) on 16 vCPUs, summing to 69 min.", "r²SCAN single point, 2 runs (660 atoms, 2 k-points, spin-polarised): 5.2 to 7.0 min each on 32 vCPUs (Intel Xeon).", "PBEsol+U single point, 2 runs (132 atoms, spin-polarised): 22 s (2×2×2 k-mesh) and 30 s (3×3×3 k-mesh) on 16 vCPUs.", "PBEsol+U relaxation (132 atoms, 2×2×2 k-mesh, spin-polarised, 9 steps): 59 s on 16 vCPUs (AMD EPYC).", "PBEsol+U single point with band energies, 2 runs (132 atoms, 3×3×3 k-mesh, spin-polarised): 67 s (bands at 14 k-points) and 83 s (bands at 18 k-points) on 16 vCPUs (AMD EPYC).", "PBEsol+U DFPT permittivity and Born charges with their ground state (132 atoms, 2×2×2 k-mesh, further k-points of its own for the field's response, spin-polarised): 95 s on 16 vCPUs (AMD EPYC).", "phono3py and FourPhonon, phonon Boltzmann transport with three-phonon scattering and randomly sampled four-phonon processes, after a fit of force constants to given forces (66 atoms, 135 three-phonon q-points): 36 min on 16 vCPUs (AMD EPYC).", "Together these used 36 vCPU-hours."]}}